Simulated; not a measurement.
{"formula": "KAgThCl6", "space_group": "P-31c", "property": "refractive index and optical absorption", "method": {"name": "r²SCAN+rVV10 by independent particles, moved to HSE06's gap, without excitons, local fields, phonons or spin–orbit coupling", "program": "dft", "known_error": "In our tests on 54 crystals with direct gaps over 1.2 eV, it missed the refractive index measured below the gap by 3% on average, while Abbe numbers were about a quarter too high, and absorption near the edge was often only half the measured."}, "notes": ["The onsets rest on HSE06's gap, which is too narrow in such halides, and leave out excitons, which lower a real edge and so take back part of that error. In our tests on five, that gap lay from 1.5 eV under the measured edge of absorption to 0.3 above it.", "Coordinates of k are in the reciprocal axes of the conventional cell.", "The remaining notes are on the crystal's structure and ground state.", "Another structure of this formula, one from our own calculations in space group P-3, lies 55 meV per atom below the crystal.", "r²SCAN+rVV10 puts Cu's and Ag's filled d levels too high, so such a compound's gap is typically 1 to 2 eV too narrow, and can close.", "With spin–orbit coupling a gap in r²SCAN+rVV10 is usually too narrow, so it needn't be nearer the real one than the gap without."], "values": {"refractive_index_at_long_wavelengths": 1.7, "electronic_permittivity": 2.88, "refractive_index_at_589_nm": 1.72, "refractive_index_at_589_nm_by_polarisation": {"across c": 1.73, "along c": 1.71}, "birefringence_at_long_wavelengths": 0.018, "birefringence_at_589_nm": 0.021, "abbe_number": 41, "onset_of_direct_absorption_at_1_per_μm_eV": 5.33, "onset_above_band_gap_eV": 0.03, "onset_of_direct_absorption_at_10_per_μm_eV": 5.51, "direct_absorption_at_589_nm_per_μm": 0, "efficiency_of_an_ideal_solar_cell_0.5_μm_thick_by_direct_absorption_percent": 0.0}, "structure": {"cell": {"a": 6.924, "c": 13.475}, "sites": [["K", "2b", 0, 0, 0], ["Ag", "2c", "1/3", "2/3", 0.25], ["Th", "2d", "2/3", "1/3", 0.25], ["Cl", "12i", 0.0058, 0.3624, 0.6335]], "relaxed_in": "r²SCAN+rVV10", "starting_structure": "a calculated one from the Alexandria database"}, "ground_state": {"method": "r²SCAN+rVV10", "program": "dft", "energy_above_hull_meV_per_atom": 63, "magnetic_order": "none"}, "notes_on_the_results": {"notes": ["Every transition is moved up by 1.38 eV, which makes the least direct gap 5.32 eV, as in HSE06. The band gap in HSE06 is 5.29 eV, and without phonons nothing is absorbed between the two.", "The transition across r²SCAN+rVV10's least direct gap, at a point near k = (0.67, −0.33, 0.38), is weak: its Kane energy 2|p|²/m is 0.02 eV, as a mean over polarisations (0.04 across c and 0.00 along c). That is summed over the 2 transitions within about 0.03 eV of the lowest. The first transition at that point whose mean Kane energy is 1 eV or more lies 2.46 eV higher.", "The polarisations' onsets lie close together: their spread, from where one reaches 1 per μm to where all do, is 0.06 eV.", "Up to 12 eV, the mean ε₂, smoothed by 0.1 eV, has 5 peaks, of which the lowest in energy and the most prominent are 1.0 at 5.7 eV, 3.7 at 8.1 eV, 4.0 at 9.1 eV and 4.3 at 10.5 eV."]}, "run_times": {"this_property": ["HSE06 single point with band energies (18 atoms, 12 k-points, bands at 3 k-points): 44 s on 16 vCPUs (Intel Xeon).", "r²SCAN+rVV10 single point with independent-particle optics (18 atoms, 48 k-points, 204 bands, k·p interpolation between the k-points): 2.5 min on 4 vCPUs (Intel Xeon).", "r²SCAN+rVV10 single point with independent-particle optics (18 atoms, 48 k-points, 1 k-point for the optics, 71 empty bands): 67 s on 4 vCPUs (Intel Xeon).", "Together these used 26 vCPU-minutes."]}}